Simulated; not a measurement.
{"formula": "RbAuBr3", "space_group": "C2/m", "property": "Mössbauer parameters", "of": {"nucleus": "197Au"}, "method": {"name": "r²SCAN+rVV10", "program": "dft", "known_error": "Those of linear gold(I) were 11 to 38% too small, and those of square-planar gold(III) up to 1.9 mm/s off, most of all where the measured one is near zero."}, "notes": ["Spin–orbit coupling is left out, which can move the gradients at and beside Au. In our tests it moved some heavy elements' by next to nothing, and Bi's in Bi₂Se₃ by over half."], "caution": "The crystal's structure or ground state is in some doubt; see the notes after the results.", "structure": {"cell": {"a": 12.755, "b": 7.342, "c": 8.022, "beta": 120.34}, "sites": [["Rb", "4i", 0.2346, 0, 0.7326], ["Au", "2a", 0, 0, 0], ["Au", "2d", 0, 0.5, 0.5], ["Br", "4i", 0.221, 0, 0.1534], ["Br", "8j", 0.0308, 0.2618, 0.3083]], "relaxed_in": "r²SCAN+rVV10", "starting_structure": "a calculated one from the Materials Project"}, "values": {"sites": {"Au1": {"isomer_shift_mm_per_s": null, "quadrupole_splitting_mm_per_s": -3.34, "Vzz_1e21_V_per_m2": -31.4, "asymmetry": 0.1, "Vzz_axis": "towards a neighbouring Br"}, "Au2": {"isomer_shift_mm_per_s": null, "quadrupole_splitting_mm_per_s": 0.33, "Vzz_1e21_V_per_m2": 3.04, "asymmetry": 0.34, "Vzz_axis": "at 80° to its shortest bond (to Br)"}}}, "ground_state": {"method": "r²SCAN+rVV10", "program": "dft", "energy_above_hull_meV_per_atom": 0, "magnetic_order": "none"}, "notes_on_the_results": {"notes": ["The parameters are for atoms at rest. Velocities are for the γ ray of 77.3 keV. The splitting has the sign of eQVzz, for the ground level's tabulated quadrupole moment Q of +547 mb (Stone, IAEA, INDC(NDS)-0833, 2021). A site's number counts its element's sites in the structure's order.", "At Au1 the isomer shift comes out as −0.33 mm/s.", "At Au2 the isomer shift comes out as −0.05 mm/s.", "By Löwdin's projections in the DFT code, Au1's d orbitals hold 9.64 electrons, and dxy + dx²−y² − (dxz + dyz)/2 − dz² is +0.21, with z along the axis of Vzz; Au2's d orbitals hold 9.44 electrons, and dxy + dx²−y² − (dxz + dyz)/2 − dz² is −0.38, with z along the axis of Vzz. These counts move charge from anions to cations, so they compare only between sites with like neighbours, and to about 0.03 electron. A positive imbalance makes Vzz more positive, but uneven p orbitals, which aren't counted, often outweigh it.", "The isomer shift is against a source in Pt, from the density at the nucleus by a straight line that is fitted to the measured shifts of 12 sites. It misses those by nearly a fifth of their range, so the shift isn't given as a value.", "The remaining notes are on the crystal's structure and ground state.", "In r²SCAN+rVV10, a gap as narrow as this crystal's is often half the real one, or less."]}, "run_times": {"this_property": ["r²SCAN+rVV10 single point with electric field gradients (10 atoms, 120 k-points): 39 s on 4 vCPUs (Intel Xeon).", "r²SCAN+rVV10 single point (10 atoms, 120 k-points): 12 s on 16 vCPUs (AMD EPYC).", "Together these used 5.8 vCPU-minutes."]}}